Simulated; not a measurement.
{"formula": "Sr3Mg2Cu2As4", "space_group": "P-3m1", "property": "point defect", "of": {"defect": "Pm on Sr's site", "site": ["Sr", "1a", 0, 0, 0]}, "method": {"name": "HSE06 supercell at one k-point, with the atoms held where r²SCAN left them after a search in PBEsol, and corrected for its size, with the 4f electrons of Pm held in the core, as many as Pm³⁺ has", "program": "VASP 6.6.1, with our DFT code for the band gap and the permittivities, our DFT code for the step to the valence-band top, and pydefect 0.10.1 for the correction", "known_error": "This sort of defect wasn't checked systematically, but donors' levels deeper than 0.1 eV were 0.3 eV from measured ones on average, and anion vacancies' 0.5 eV; any level at which the 4f shell of Pm gains or loses an electron is missing, and so is any charge that needs one. Any check of this hybrid's levels against measurement, here or in the notes, used r²SCAN's step from the supercell's highest filled level to the valence-band top. None was repeated with the hybrid's own step, which is used here. That step is calculated in our DFT code, and is taken to be the same in VASP."}, "notes": ["Charges from +1 to −1 were calculated, in a supercell of 77 atoms whose images lie 11.4 Å apart. There, at one mean-value k-point, away from Γ, VASP relaxed twelve defect structures with PBEsol, and then, with r²SCAN, the best at each charge that the defect held. A relaxation stops, often at its first step in the second functional, once it is predicted to gain under 4 meV more in the first or 8 meV in the second, and that gain is counted. One that runs out of steps may have up to 50 meV left. The size correction (after Kumagai and Oba) uses a static permittivity of 15.8 to 16.1 by axis. Of two sites it is on the one that is lowest at a charge of +1, by 0.06 eV in PBEsol. Its other charges were started only there, and on another site its levels may differ.", "The 4f electrons of Pm are held in the core, so any band edge, level or trapping that they would bring is left out.", "Each charge's spin was chosen at a k-point that splits degenerate levels, and in PBEsol unless another came close there, so a higher one may be the true one. Only the nearest neighbours are listed, so longer bonds may be left out."], "caution": "Some of these results are doubtful; see the notes after them.", "values": {"host_band_gap_eV": 1.0, "stable_charges": [1, 0, -1], "transition_levels": [{"charges": "+1/0", "above_valence_band_eV": 0.65, "below_conduction_band_eV": 0.34}, {"charges": "0/-1", "above_valence_band_eV": 0.95, "below_conduction_band_eV": 0.05}]}, "structure": {"cell": {"a": 4.317, "c": 15.979}, "sites": [["Sr", "1a", 0, 0, 0], ["Sr", "2c", 0, 0, 0.265], ["Mg", "2d", "1/3", "2/3", 0.4405], ["Cu", "2d", "1/3", "2/3", 0.867], ["As", "2d", "1/3", "2/3", 0.1325], ["As", "2d", "1/3", "2/3", 0.6113]], "relaxed_in": "r²SCAN", "starting_structure": "a calculated one from the Alexandria database"}, "ground_state": {"method": "r²SCAN", "program": "our DFT code", "energy_above_hull_meV_per_atom": 7, "magnetic_order": "none"}, "notes_on_the_results": {"notes": ["VASP then ran HSE06 on three of the defect's structures and on the perfect cell, with the atoms held. Those are the states that were stable in r²SCAN or might become so, and the hybrid hasn't tested any other charge. The valence-band top is the perfect cell's highest level, moved by HSE06's own step from its k-point to the true top, and the gap of 1.0 eV is HSE06's by our DFT code. The step from the perfect cell's highest filled level to the valence-band top is 0.43 eV, by two HSE06 runs in our DFT code on r²SCAN's structures: the perfect supercell at its one k-point, and the crystal's own cell on a k-mesh. Having only one k-point shifts that level, usually downwards through the exact exchange, and counting the step from it cancels that error.", "As the Fermi level rises through the gap, the defect's charge goes from +1 to 0, then −1. (+1/0) lies 0.65 eV above the valence-band top and 0.34 eV below the conduction-band bottom. (0/−1) lies 0.95 eV above the valence-band top and 0.05 eV below the conduction-band bottom.", "Counting from the valence-band top, the study from r²SCAN's energies, in the same gap, has (+1/0) at 0.66 eV; (0/−1) at 0.93 eV.", "At a charge of +1, it has 6 As at 3.18 Å, 6 Cu at 3.20 to 3.23 Å and 8 Sr at 4.24 to 4.35 Å, where Sr had 6 Cu at 3.27 Å, 6 As at 3.27 Å and 8 Sr at 4.24 to 4.32 Å. At a charge of 0, with one unpaired electron and 50% of the atoms' spin on one Pm, it has 6 Cu at 3.18 to 3.24 Å, 6 As at 3.20 Å and 8 Sr at 4.24 to 4.33 Å, where Sr had 6 Cu at 3.27 Å, 6 As at 3.27 Å and 8 Sr at 4.24 to 4.32 Å. At a charge of −1, with two unpaired electrons and 48% of the atoms' spin on one Pm, it has 6 Cu at 3.18 to 3.22 Å, 6 As at 3.25 Å and 8 Sr at 4.24 to 4.30 Å, where Sr had 6 Cu at 3.27 Å, 6 As at 3.27 Å and 8 Sr at 4.24 to 4.32 Å.", "The level (0/−1) lies so near the conduction-band bottom that the charge −1 may not be stable.", "The remaining notes are on the crystal's structure and ground state.", "At its size, the gap in r²SCAN is typically 20 to 40% too narrow, by our tests, and can be under half the real one."]}, "run_times": {"this_property": ["Our DFT code, r²SCAN single point (11 atoms, 54 k-points): 9 s on 4 vCPUs (AMD EPYC).", "Our DFT code, HSE06 single point with band energies, 2 runs (11 atoms, 98 k-points, bands at 1 k-point): 71 to 73 s each on 16 vCPUs (AMD EPYC).", "Our DFT code, r²SCAN single point with band energies (11 atoms, 98 k-points, bands at 4 k-points): 9 s on 4 vCPUs (AMD EPYC).", "Our DFT code, r²SCAN DFPT Γ-point phonons, permittivity and Born charges with their ground state (11 atoms, 98 k-points, 242-point k-mesh for the density and further k-points of its own for the field's response): 2.4 min on 16 vCPUs (AMD EPYC).", "pydefect, finite-size charge corrections, 14 runs: 2 to 3 s each on 4 vCPUs, summing to 39 s.", "Our DFT code, HSE06 single point of the perfect supercell for the step to the valence-band top (77 atoms, 1 k-point): 96 s on 16 vCPUs (Intel Xeon).", "Our DFT code, HSE06 single point with band edges for the step to the valence-band top (11 atoms, 98 k-points): 85 s on 16 vCPUs (Intel Xeon).", "Its runs, timed or not, include those on the perfect crystal, and the semilocal search for the defect's structures."]}}